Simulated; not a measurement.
{"formula": "BeAl2SiN4", "space_group": "I-42m", "property": "point defect", "of": {"defect": "Ti on Al's site"}, "method": {"name": "DD-RSH-CAM supercell at one k-point, with the atoms held where r²SCAN left them after a search in PBEsol, and corrected for its size", "program": "Our DFT code for the hybrid's energies, with VASP 6.6.1 for the search and the defect's orbitals, our DFT code for the band gap and the permittivities, and pydefect 0.10.1 for the correction", "known_error": "Only four levels of V to Ni in semiconductors were checked, which were 0.5 eV from measured ones on average and up to 1.2. Those checks against measurement, and any on this hybrid's levels in the notes, took its energies from VASP, and weren't repeated with our DFT code's, which are used here."}, "notes": ["Charges from +1 to −3 were calculated, in a supercell of 96 atoms whose images lie 9.9 Å apart. There, at one mean-value k-point, away from Γ, VASP relaxed 16 defect structures with PBEsol, and then, with r²SCAN, the best at each charge that the defect held. A relaxation stops, often at its first step in the second functional, once it is predicted to gain under 4 meV more in the first or 8 meV in the second, and that gain is counted. One that runs out of steps may have up to 50 meV left. The size correction (after Kumagai and Oba) uses a static permittivity of 8.1 to 8.8 by axis.", "Where Ti has a partly filled d or f shell, its levels are less sure, since its structures and spins come from semilocal functionals, and a hybrid too can misplace such a shell.", "Only the nearest neighbours are listed, so longer bonds may be left out.", "The remaining notes are on the crystal's structure and ground state.", "The gap in r²SCAN is typically 20 to 30% too narrow, by our tests."], "caution": "Some of these results are doubtful; see the notes after them.", "values": {"host_band_gap_eV": 5.66, "stable_charges": [1, 0], "further_charges_may_be_stable": true, "transition_levels": [{"charges": "+1/0", "above_valence_band_eV": 4.08, "below_conduction_band_eV": 1.58}]}, "structure": {"cell": {"a": 4.22, "c": 8.446}, "sites": [["Be", "2a", 0, 0, 0], ["Al", "4d", 0, 0.5, 0.25], ["Si", "2b", 0, 0, 0.5], ["N", "8i", 0.2435, 0.2435, 0.3831]], "relaxed_in": "r²SCAN", "starting_structure": "a calculated one from the Alexandria database"}, "ground_state": {"method": "r²SCAN", "program": "our DFT code", "energy_above_hull_meV_per_atom": 50, "magnetic_order": "none"}, "notes_on_the_results": {"notes": ["VASP then ran DD-RSH-CAM on five of the defect's structures and on the perfect cell, with the atoms held. Those are the states that were stable in r²SCAN or might become so, with any other spin that lay lowest in PBEsol but that neither of the two could hold, and the hybrid hasn't tested any other charge. The valence-band top is the perfect cell's highest level, moved by r²SCAN's step from its k-point to the true top, and the gap of 5.7 eV is DD-RSH-CAM's by our DFT code. DD-RSH-CAM's share of exact exchange falls from 100% at short range to 23% at long range, which is the inverse of the crystal's electronic permittivity, and is half way between at 0.3 Å. Our DFT code then ran each of VASP's DD-RSH-CAM supercells again, with its own PAW files, starting from VASP's spins, and sought no other spin. The hybrid's energies and forces, the potentials for its size corrections and the perfect cell's levels are all our DFT code's. VASP's runs give only the shapes and heights of the defect's orbitals, which decide whether a state counts, and the atoms' shares of the spin.", "As the Fermi level rises through the gap, the defect's charge goes from +1 to 0. (+1/0) lies 4.08 eV above the valence-band top and 1.58 eV below the conduction-band bottom. No negative state was found to be stable in the gap (but no starting structure put a second electron into the first one's distortion).", "Counting from the valence-band top, the study from r²SCAN's energies, in HSE06's gap of 4.7 eV, has (+1/0) at 3.16 eV. That puts (+1/0) 1.52 eV below HSE06's conduction-band bottom. That study's energy at a charge of 0 isn't plain r²SCAN's, whose self-interaction tends to spread a carrier. The trapped electron's energy is taken from its orbital, as calculated in the same structure without that carrier. Not all of that study's levels are settled. That study's figures are by VASP.", "At a charge of +1, it has 4 N at 1.90 Å, where Al had 4 N at 1.87 Å. At a charge of 0, with one unpaired electron and 94% of the atoms' spin on one Ti, it has 4 N at 1.97 Å, where Al had 4 N at 1.87 Å.", "At a charge of −1, DD-RSH-CAM leaves a force of 1.0 eV/Å, net of any in the perfect cell, on an atom of a localised state that misses being stable by 0.47 eV, so that state might gain up to some tenths of an eV by relaxing. With self-interaction taken out, the study in r²SCAN traps an electron 1.52 eV from the conduction-band bottom, at a charge of 0. Methods can differ by half an eV or more on such a carrier, even on one structure."]}, "run_times": {"this_property": ["Our DFT code, r²SCAN DFPT permittivity and Born charges with their ground state (8 atoms, 128 k-points, further k-points of its own for the field's response): 7 s on 4 vCPUs (AMD EPYC 9R45).", "Our DFT code, RPA@r²SCAN dielectric matrix at one q-point with its ground state (8 atoms, 9 k-points, 675 empty bands, 150 eV screening cutoff): 12 s on 4 vCPUs (Intel Xeon).", "Our DFT code, DD-RSH-CAM single point (8 atoms, 75 k-points): 4 s on 16 vCPUs (Intel Xeon 6975P-C).", "Our DFT code, DD-RSH-CAM's screened stand-in single point with band energies (8 atoms, 75 k-points, bands at 1 k-point): 5 s on 16 vCPUs (AMD EPYC).", "Our DFT code, r²SCAN single point (8 atoms, 128 k-points): 5 s on 4 vCPUs (Intel Xeon 6975P-C).", "Our DFT code, HSE06 single point with band energies (8 atoms, 75 k-points, bands at 1 k-point): 6 s on 16 vCPUs (Intel Xeon Platinum 8488C).", "Our DFT code, r²SCAN single point with band energies (8 atoms, 245 k-points, bands at 4 k-points): 7 s on 4 vCPUs (Intel Xeon Platinum 8259CL).", "Our DFT code, r²SCAN DFPT Γ-point phonons, permittivity and Born charges with their ground state (8 atoms, 128 k-points, further k-points of its own for the field's response): 20 s on 4 vCPUs (Intel Xeon Platinum 8124M).", "pydefect, finite-size charge corrections, 31 runs: 2 to 4 s each on 4 vCPUs, summing to 82 s.", "Our DFT code, DD-RSH-CAM single point of a supercell, 6 runs (96 atoms, 1 k-point): from 1.8 min to 26 min (spin-polarised) on 4 vCPUs (Intel Xeon), summing to 77 min.", "Its runs, timed or not, include those on the perfect crystal, and the semilocal search for the defect's structures."]}}